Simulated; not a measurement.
{"formula": "C13H13ClN2O", "space_group": "P-1", "property": "relaxed structure and formation energy", "method": {"name": "r²SCAN+rVV10", "program": "dft", "known_error": "On molecular and organic crystals with hydrogen in our tests, none with a Hubbard U, it put 14 formation energies 0.1 eV per atom below their measured enthalpies, and made volumes 5% too small, on average. Its competing phases and elements may have used any of our builds. Put on one zero, their energies agreed within 0.13 meV per atom in nine of ten, but about one magnetic run in fifty ended in another state."}, "notes": ["The hull is built from a list of measured and predicted phases of these elements, in the same method. Most of those were relaxed by a learned potential and then loosely by DFT, which in a few left the potential's cell as it was.", "The formation energy leaves out zero-point energy, which matters with so much hydrogen, and in our tests those of compounds rich in N–H bonds lay 0.06 to 0.19 eV per atom below their measured enthalpies.", "The cohesive energy is relative to free atoms, and not to free molecules.", "An organic compound can lie far above the hull and still keep, since its bonds change only over high barriers.", "The groups are judged by their atoms' distances, and leave out bonds to metals.", "A label such as C1 counts that element's sites, in the structure's order.", "The formation energy is relative to graphite, H₂ molecules, O₂ molecules, N₂ molecules and Cl₂ molecules.", "Our list of phases has no other structure of this formula, so none was compared."], "caution": "Some of these results are doubtful; see the notes after them.", "values": {"formation_energy_eV_per_atom": -0.172, "energy_above_hull_meV_per_atom": 169, "cohesive_energy_eV_per_atom": 4.98, "band_gap_eV": 1.88, "gap_is_direct": false, "least_direct_gap_eV": 1.97, "density_g_per_cm3": 1.52, "volume_Å3_per_atom": 9.08, "magnetic_order": "none", "covalent_groups_of_non_metals_per_formula_unit": {"C13H11N2": 1, "H2O": 1}, "dimensions_of_bonding": 0, "is_polar": false, "nearest_neighbours_Å": {"H–O": 0.97, "H–N": 1.02, "C–H": 1.08, "C–N": 1.33, "C–C": 1.35, "H–Cl": 2.18}, "neighbours": {"C1, C2, C3, C5, C8, C11, C12 and C13": "1 H at 1.08 to 1.09 Å and 2 C at 1.35 to 1.42 Å (C–C–C 119 to 122°)", "C4 and C7": "3 C at 1.40 to 1.42 Å", "C6": "2 N at 1.33 and 1.38 Å and 1 C at 1.42 Å", "C9": "1 H at 1.08 Å, 1 C at 1.35 Å and 1 N at 1.39 Å (C–C–N 122°)", "C10": "2 C at 1.38 and 1.42 Å and 1 N at 1.41 Å", "H1, H3, H4, H6, H8, H9, H10, H12 and H13": "1 C at 1.08 to 1.09 Å", "H2 and H5": "1 N at 1.02 Å, facing 1 Cl at 2.18 to 2.23 Å (N–H···Cl 155 to 163°)", "H7": "1 O at 0.97 Å, facing 1 Cl at 2.25 Å (O–H···Cl 173°)", "H11": "1 O at 0.98 Å, facing 1 Cl at 2.21 Å (O–H···Cl 178°)", "O": "2 H at 0.97 and 0.98 Å (104° apart)", "N1": "2 H at 1.02 Å (114° apart) and 1 C at 1.33 Å", "N2": "3 C (1 at 1.38, 1 at 1.39 and 1 at 1.41 Å)", "Cl": "4 H at 2.18 to 2.25 Å"}, "lowest_mixture_of_other_formulas": [{"formula": "C", "share_of_atoms": 0.4}, {"formula": "NH3·H2O", "space_group": "Pbca", "share_of_atoms": 0.233, "formation_energy_eV_per_atom": -0.675}, {"formula": "NH4Cl", "space_group": "P-43m", "share_of_atoms": 0.2, "formation_energy_eV_per_atom": -0.706, "structure_is_from": "the Materials Project"}, {"formula": "CH4", "space_group": "I-43m", "share_of_atoms": 0.167, "formation_energy_eV_per_atom": -0.258, "structure_is_from": "the Materials Project"}], "energy_above_that_mixture_meV_per_atom": 169}, "structure": {"cell": {"a": 7.29, "b": 9.248, "c": 9.479, "alpha": 112.89, "beta": 106.2, "gamma": 97.26}, "sites": [["C", "2i", 0.0114, 0.0183, 0.2182], ["C", "2i", 0.0309, 0.8407, 0.7798], ["C", "2i", 0.0416, 0.3047, 0.3678], ["C", "2i", 0.129, 0.0173, 0.3644], ["C", "2i", 0.1562, 0.3077, 0.5112], ["C", "2i", 0.1778, 0.873, 0.3642], ["C", "2i", 0.204, 0.1644, 0.513], ["C", "2i", 0.326, 0.1645, 0.6564], ["C", "2i", 0.3443, 0.7376, 0.5112], ["C", "2i", 0.3738, 0.0251, 0.6557], ["C", "2i", 0.46, 0.738, 0.6501], ["C", "2i", 0.4607, 0.1166, 0.201], ["C", "2i", 0.4966, 0.0223, 0.7997], ["H", "2i", 0.0044, 0.4135, 0.3646], ["H", "2i", 0.0044, 0.7208, 0.1256], ["H", "2i", 0.0469, 0.0921, 0.8967], ["H", "2i", 0.1205, 0.8386, 0.891], ["H", "2i", 0.1636, 0.6334, 0.2129], ["H", "2i", 0.2114, 0.4181, 0.6264], ["H", "2i", 0.2829, 0.5474, 0.9558], ["H", "2i", 0.2856, 0.6278, 0.397], ["H", "2i", 0.386, 0.275, 0.7709], ["H", "2i", 0.3671, 0.1187, 0.0912], ["H", "2i", 0.4432, 0.5996, 0.8963], ["H", "2i", 0.4442, 0.8619, 0.0907], ["H", "2i", 0.4926, 0.6258, 0.6461], ["O", "2i", 0.3112, 0.6078, 0.8967], ["N", "2i", 0.1101, 0.733, 0.2289], ["N", "2i", 0.2983, 0.8785, 0.5087], ["Cl", "2i", 0.2577, 0.4134, 0.1066]], "relaxed_in": "r²SCAN+rVV10", "before_relaxation": {"source": "a measured one from the Crystallography Open Database", "space_group": "P-1", "cell": {"a": 7.427, "b": 9.277, "c": 9.663, "alpha": 113.68, "beta": 106.52, "gamma": 96.03}, "sites": [["C", "2i", 0.0102, 0.0117, 0.2188], ["C", "2i", 0.0326, 0.8503, 0.7809], ["C", "2i", 0.0385, 0.2973, 0.3647], ["C", "2i", 0.1274, 0.011, 0.3618], ["C", "2i", 0.1498, 0.3001, 0.5032], ["C", "2i", 0.1767, 0.8684, 0.3602], ["C", "2i", 0.2, 0.1578, 0.5078], ["C", "2i", 0.3185, 0.159, 0.6474], ["C", "2i", 0.3471, 0.7318, 0.5053], ["C", "2i", 0.3694, 0.0202, 0.6485], ["C", "2i", 0.4613, 0.735, 0.6425], ["C", "2i", 0.464, 0.1191, 0.2104], ["C", "2i", 0.4904, 0.0183, 0.7904], ["H", "2i", 0.0078, 0.3941, 0.3645], ["H", "2i", 0.014, 0.717, 0.137], ["H", "2i", 0.0394, 0.0866, 0.8794], ["H", "2i", 0.1108, 0.852, 0.8786], ["H", "2i", 0.147, 0.646, 0.212], ["H", "2i", 0.1959, 0.3995, 0.6001], ["H", "2i", 0.287, 0.539, 0.944], ["H", "2i", 0.2994, 0.6324, 0.4082], ["H", "2i", 0.3662, 0.2576, 0.7452], ["H", "2i", 0.3832, 0.118, 0.1139], ["H", "2i", 0.433, 0.6, 0.891], ["H", "2i", 0.4592, 0.8837, 0.1112], ["H", "2i", 0.4926, 0.6378, 0.641], ["O", "2i", 0.3091, 0.6026, 0.8913], ["N", "2i", 0.11, 0.731, 0.2247], ["N", "2i", 0.2966, 0.8733, 0.5026], ["Cl", "2i", 0.2567, 0.4073, 0.0998]]}}, "measured": ["Measured at an unlisted temperature: a = 7.427 Å, b = 9.277 Å, c = 9.663 Å, α = 113.68°, β = 106.52° and γ = 96.03° (Ihmels et al., Organic & Biomolecular Chemistry, 2003; COD 7151483). The relaxed volume is 3.7% smaller. In the measured cell, the relaxed fractional coordinates put every atom but H within 0.09 Å of its measured place, and every H within 0.23 Å. A measured place of H is often rough, above all where it was found with X-rays, which hardly see H and put it too near the atom that it is bonded to."], "notes_on_the_results": {"notes": ["DFT reaches this structure both by itself and after a learned potential has taken the relaxation's first steps. No distortion of lower symmetry was looked for, except any that an order of spins or orbitals brings, so the crystal may be unstable against one.", "The strongest bonds, judged by their lengths, form separate C₁₃H₁₁N₂ and H₂O groups and single Cl atoms, and the shortest contact between those is H–Cl at 2.18 Å. Between atoms other than H it is N–Cl at 3.17 Å.", "No moments survive from a start with parallel spins.", "The band gap is indirect, from the zone-boundary point k = (0, 0.5, −0.5) to Γ. The least direct gap lies at the zone-boundary point k = (0, 0.5, −0.5). Here k is in the reciprocal axes of the conventional cell.", "In our tests on crystals of molecules, so narrow a gap in r²SCAN+rVV10 was typically 25 to 40% narrower than HSE06's, which may itself be too narrow."]}, "run_times": {"relaxation_and_ground_state": ["The learned potential PET-MAD, first guess at the structure, which DFT may not use (60 atoms): 57 s on 4 vCPUs (AMD EPYC).", "r²SCAN+rVV10 single point, 2 runs (60 atoms, 3×3×3 k-mesh, spin-polarised): 14 to 22 s each on 16 vCPUs.", "r²SCAN+rVV10 relaxation, 5 runs (60 atoms): from 13 s (24 k-points, 2 steps) to 33 s (3×3×3 k-mesh, 12 steps) on 16 vCPUs, summing to 1.7 min.", "r²SCAN+rVV10 single point with band energies, 3 runs (60 atoms, 24 k-points): from 15 s (bands at 30 k-points) to 23 s (bands at 106 k-points) on 16 vCPUs (AMD EPYC), summing to 53 s.", "Together these used 54 vCPU-minutes."]}}